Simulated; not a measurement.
{"formula": "GaBi", "space_group": "C2/m", "property": "plasma frequency and Fermi velocity", "method": {"name": "r²SCAN+rVV10", "program": "The DFT code and BoltzTraP2 26.3.1", "known_error": "In our tests on 28 metals, its plasma frequencies missed the measured ones by 13% in the median and were mostly too high, most of all in the magnets Fe and FeSn, at 1.7 and 2.6 times the measured."}, "notes": ["The sums over the Fermi surface are at 300 K, without spin–orbit coupling. The plasma frequency is Drude's, unscreened. All electrons are taken to have one mean free path λ, which isn't calculated. Correlations that make electrons heavier are left out.", "The remaining notes are on the crystal's structure and ground state.", "The crystal's structure is within 0.1 Å of space group Immm."], "caution": "Some of these results are doubtful; see the notes after them.", "structure": {"cell": {"a": 20.054, "b": 3.215, "c": 3.311, "beta": 99.08}, "sites": [["Ga", "4i", 0.2123, 0, 0.214], ["Bi", "4i", 0.0851, 0, 0.5898]], "relaxed_in": "r²SCAN+rVV10", "starting_structure": "a calculated one from the Alexandria database"}, "values": {"plasma_frequency_eV": 8.73, "rms_fermi_velocity_1e5_m_per_s": 14.0, "resistivity_times_mean_free_path_1e-16_ohm_m2": 9.49, "lowest_plasma_frequency_eV": 6.03, "highest_plasma_frequency_eV": 9.86, "resistivity_times_mean_free_path_along_best_axis_1e-16_ohm_m2": 7.68, "resistivity_times_mean_free_path_along_worst_axis_1e-16_ohm_m2": 17.9}, "ground_state": {"method": "r²SCAN+rVV10", "program": "dft", "energy_above_hull_meV_per_atom": 122, "magnetic_order": "none"}, "notes_on_the_results": {"notes": ["The plasma frequency is 9.86 eV along b, 9.76 along c and 6.03 normal to the bc plane, with a root mean square of 8.73. On their own k-mesh, these sums have 0.39 states per eV and atom at the Fermi level.", "The resistivity times λ is 7.68 × 10⁻¹⁶ Ω m² along b, 7.69 along c and 17.9 normal to the bc plane, with a harmonic mean of 9.49.", "A check of the slopes at some points suggests that the interpolation makes the plasma frequency about 5% too low.", "The remaining notes are on the crystal's structure and ground state.", "The crystal's relaxation began in space group P-1 with 4 atoms in the primitive cell, and ended within 0.03 Å of the higher symmetry of space group C2/m.", "Another structure of this formula, one from the Materials Project in space group F-43m, lies 118 meV per atom below the crystal."]}, "run_times": {"this_property": ["r²SCAN+rVV10 single point with band energies, 9 runs (4 atoms, 480 k-points): from 8 s (bands at 320 k-points) to 26 s (bands at 2,994 k-points) on 16 vCPUs (AMD EPYC), summing to 2.3 min.", "BoltzTraP2, band interpolation and Boltzmann transport, 3 runs (4 atoms, 6 bands): from 9 s (394 irreducible k-points) to 48 s (2,994 irreducible k-points) on 4 vCPUs (AMD EPYC), summing to 70 s.", "BoltzTraP2, band interpolation and Boltzmann transport (4 atoms, 6 bands, 8,526 irreducible k-points): 2.8 min on 32 vCPUs (Intel Xeon).", "Together these used 2.2 vCPU-hours."]}}